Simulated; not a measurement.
{"formula": "K2TlNpCl6", "space_group": "P2_1/c", "property": "magnetic ordering temperature, exchange couplings and magnons", "method": {"name": "r²SCAN+U (U = 1 eV on Np) fit to collinear orders' energies, with a classical Monte Carlo", "program": "The DFT code and UppASD 6.0.2", "known_error": "Our tests had too few crystals with such spins to give its error."}, "notes": ["These values belong to the calculated collinear order, which may well not be the real one, and another order would have others.", "The couplings are from the energies of collinear orders, with the relaxed crystal held. 13 runs were made, in cells of up to 40 atoms. The k-meshes have 8 to 18 points.", "The Curie–Weiss temperature is much rougher than an ordering temperature, and can have the wrong sign where couplings compete.", "With the same couplings, quantum spins S would have mean-field and Curie–Weiss temperatures (S + 1)/S times as large as these classical ones.", "With a U the couplings and magnons may still be too strong. Classical spins order too low, which can hide that in the temperature.", "The remaining notes are on the crystal's structure and ground state.", "The ground state's moments on neptunium are the spins alone, without the orbital moments that spin–orbit coupling brings. The real moments on neptunium, and their order, may be quite different, or they may vanish.", "With spin–orbit coupling a gap in r²SCAN+U is usually too narrow, so it needn't be nearer the real one than the gap without.", "r²SCAN+U can choose the wrong magnetic order, or give one to a crystal that really has none."], "caution": "Some of these results are doubtful; see the notes after them.", "values": {"curie_temperature_K": null}, "structure": {"cell": {"a": 7.474, "b": 8.164, "c": 12.797, "beta": 122.78}, "sites": [["K", "4e", 0.2078, 0.0824, 0.7423], ["Tl", "2a", 0, 0, 0], ["Np", "2d", 0.5, 0, 0.5], ["Cl", "4e", 0.1411, 0.1744, 0.4374], ["Cl", "4e", 0.2563, 0.7179, 0.4165], ["Cl", "4e", 0.4157, 0.0732, 0.2672]], "relaxed_in": "r²SCAN+U (U = 1 eV on Np)", "starting_structure": "a calculated one from the Alexandria database"}, "ground_state": {"method": "r²SCAN+U", "program": "dft", "energy_above_hull_meV_per_atom": 37, "magnetic_order": "ferromagnetic", "kind_of_order_is_decided_in_this_method": false}, "notes_on_the_results": {"notes": ["The fit is too poor for any of the figures below to be given as a value. Such a misfit comes from couplings of more than two spins, from orbitals that are filled differently in different orders, or from longer couplings than could be fitted.", "They are fitted to E = −Σ J e·e over pairs of unit vectors, so a positive J favours parallel spins. There are 4 couplings, out to 8.2 Å, which take in those of longer bonds. Of the couplings, 3 are too small to tell from none, and taken as none. The fit misses the energies by 0.03 meV per spin, where those energies span 0.09 meV per spin. The spins are Np 4.0 μB, by the orders' net moments. Spin–orbit coupling is left out, and the functional describes the f moments of Np badly, so what follows may be far from the truth.", "The chief couplings in meV, each with the first atom's number of such neighbours: Np–Np +0.02 (2 at 8.16 Å).", "All of one atom's couplings add up to: Np +0.04 meV.", "In the model this order is stable against every small turn, so no spiral, canting or other order lies lower.", "In a classical Monte Carlo (UppASD) it orders at 0.00 K, against 0.15 K in mean field. Its couplings of over a twentieth of the strongest join the spins only into chains. The Monte Carlo's figure then rests on what little holds the order together, and on the shape of the sample that was simulated, so it isn't given as a value. Whether and where the real crystal orders would also depend on quantum fluctuations and on the anisotropy, which is left out. The Curie–Weiss temperature is +0.15 K for these classical spins.", "Magnons, by UppASD's linear spin-wave theory without anisotropy: their band is 0.04 meV wide, and the long waves depend too much on distant couplings to be settled.", "The remaining notes are on the crystal's structure and ground state.", "The magnetic order is undecided, since the lowest states are too close to rank with confidence. The spins lie 7.5 Å or more apart and hardly couple, so they would be paramagnetic at all but the lowest temperatures."]}, "run_times": {"this_property": ["r²SCAN+U single point, 12 runs (spin-polarised): from 30 s to 83 s (both of those: 40 atoms, 8 k-points) on 16 vCPUs, summing to 12 min.", "r²SCAN+U single point (20 atoms, 18 k-points, spin-polarised): 2.1 min on 4 vCPUs (Intel Xeon).", "UppASD, classical Heisenberg Monte Carlo temperature scan with the model's ground state and spin waves (2 spins and 2 couplings per cell, supercells of some thousands of spins): 28 s on 16 vCPUs (AMD EPYC).", "Together these used 3.4 vCPU-hours."]}}